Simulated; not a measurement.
{"formula": "Zn3Ga3Sn", "space_group": "P6_3/mmc", "property": "orbital make-up of the electronic states", "method": {"name": "r²SCAN, with Löwdin's projections of the states", "program": "our DFT code", "known_error": "In our tests on 61 crystals, our DFT code and VASP agreed within 0.05 eV on a centre and 1 point on a share nine times in ten, but another choice of orbitals often changes a share by 10 to 60% of itself, and typically moves a centre by 0.1 eV, or by 0.3 for an early metal's d and 0.7 for a metal's p."}, "notes": ["Our DFT code projects the states on free atoms' orbitals, made orthogonal by Löwdin's method, and our own script averages over energy, so counts and shares are approximate.", "A shell's centre is the mean energy of the middle 80% of its filled states, over all its element's atoms, and its marks are the means around their 10% and 90% points. Its count includes its share of the bonds, so a formally empty shell has one too.", "In our tests against measurement (in arXiv:1505.05245 and arXiv:2007.11150), r²SCAN put the d states of Zn and Cd 1.6 to 3.2 eV too high.", "Energies are from the Fermi level, and states are counted down to −17 eV. A shell may have gaps between its marks, so its centre is a mean and needn't be a level. Weight in a distant band can pull a mark far out, and the centre too.", "Densities of states are of both spins, and are converged to about 5%, except beside narrow peaks and in dips. Those at the Fermi level are averaged over about 0.1 eV, so beside a steep edge they take in its tail.", "The rest of the states lies in shells that aren't named, such as most elements' outer s, or in no orbital, as between the atoms. Most metals' empty p shells aren't projected on, so their neighbours' counts and shares take in part of that weight.", "These states are calculated without spin–orbit coupling, which would split Sn 5p.", "The remaining notes are on the crystal's structure and ground state.", "r²SCAN puts grey tin, the reference for Sn, about 0.1 eV per atom too far below white tin, the metal (against the real difference in Mehl et al., arXiv:2010.07168). So a metal's formation energy can be about 0.1 eV too high for each Sn atom, as our fit to measured intermetallics also finds, with a wide scatter. That changes its energy above the hull only where elemental Sn is a competing phase."], "values": {"filled_shells": {"Zn 3d": {"electrons_per_atom": 10.0, "centre_eV": -7.8, "lower_mark_eV": -8.2, "upper_mark_eV": -7.4}, "Ga 4s": {"electrons_per_atom": 1.3, "centre_eV": -5.8, "lower_mark_eV": -10.1, "upper_mark_eV": -1.6}, "Ga 4p": {"electrons_per_atom": 2.2, "centre_eV": -3.87, "lower_mark_eV": -9.0, "upper_mark_eV": -0.6}, "Sn 5s": {"electrons_per_atom": 1.8, "centre_eV": -7.11, "lower_mark_eV": -9.9, "upper_mark_eV": -2.3}, "Sn 5p": {"electrons_per_atom": 3.1, "centre_eV": -3.33, "lower_mark_eV": -7.5, "upper_mark_eV": -0.6}}, "states_at_the_fermi_level_per_eV_per_atom": 0.33, "mean_states_per_eV_per_atom_in_ranges_from_the_fermi_level": {"−1.5 to 0 eV": 0.35, "−0.3 to 0 eV": 0.37, "0 to 0.3 eV": 0.31, "0 to 1.5 eV": 0.35}, "shares_at_the_fermi_level_percent": {"Ga 4p": 45, "Sn 5p": 19, "Ga 4s": 10, "Sn 5s": 3, "Zn 3d": 1, "the rest": 21}, "states_at_the_fermi_level_per_eV_per_atom_of_its_element": {"Zn 3d": 0.011, "Ga 4s": 0.079, "Ga 4p": 0.34, "Sn 5s": 0.069, "Sn 5p": 0.45}}, "structure": {"cell": {"a": 7.844, "c": 4.848}, "sites": [["Zn", "6h", 0.5452, 0.0904, 0.25], ["Ga", "6h", 0.8865, 0.773, 0.25], ["Sn", "2c", "1/3", "2/3", 0.25]], "relaxed_in": "r²SCAN", "starting_structure": "a calculated one from the Alexandria database"}, "ground_state": {"method": "r²SCAN", "program": "our DFT code", "energy_above_hull_meV_per_atom": 129, "magnetic_order": "none"}, "notes_on_the_results": {"notes": ["Within 1.5 eV of the Fermi level the density of states, per eV and atom and averaged over about 0.1 eV, is highest (0.43) at the upper end of that range. Within 1.5 eV of the Fermi level it is lowest (0.30) at +0.55 eV."]}, "run_times": {"this_property": ["Our DFT code, r²SCAN single point with density of states (14 atoms, 288 k-points, 1,400-point k-mesh for the density of states): 21 s on 16 vCPUs (AMD EPYC)."]}}